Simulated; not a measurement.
{"formula": "HfMnSi", "space_group": "Pnma", "property": "Raman spectrum", "method": {"name": "harmonic modes at Γ, from force constants by displacements in r²SCAN", "program": "The DFT code, with our own scripts for the modes and their symmetries", "known_error": "In our tests on 8 metals, half of 23 measured Raman lines were met within 2.1%, but three were 13 to 15% off."}, "notes": ["Only a few kinds of bond are examined in naming a mode's motion, so it may also stretch others.", "The lines' areas aren't calculated.", "Scattering by magnons is left out.", "The k-points can move a metal's low modes far: in our tests a denser mesh raised one by half in one metal, and made a large imaginary one real in another.", "The values leave out spin–orbit coupling.", "The remaining notes are on the crystal's structure and ground state.", "r²SCAN can give a metal moments that are too large, or that the real one lacks, and can choose the wrong order.", "r²SCAN's large moments on Mn made several metals' volumes over 5% too large in our tests."], "caution": "Some of these results are doubtful; see the notes after them.", "values": {"lines_allowed_by_symmetry": 18, "strongest_line_cm-1": null, "strongest_line_percent_of_area": null, "strongest_line_efficiency_1e-9_per_cm_per_sr": null, "total_efficiency_1e-9_per_cm_per_sr": null, "lines": [{"frequency_cm-1": 101, "symmetry": "Ag", "kinetic_energy_and_motion": "Hf 74%, Mn 17%"}, {"frequency_cm-1": 107, "symmetry": "B1g", "kinetic_energy_and_motion": "Hf 92%"}, {"frequency_cm-1": 114, "symmetry": "Ag", "kinetic_energy_and_motion": "Hf 91%"}, {"frequency_cm-1": 133, "symmetry": "B3g", "kinetic_energy_and_motion": "Hf 100%"}, {"frequency_cm-1": 136, "symmetry": "B2g", "kinetic_energy_and_motion": "Hf 99%"}, {"frequency_cm-1": 143, "symmetry": "B2g", "kinetic_energy_and_motion": "Hf 98%"}, {"frequency_cm-1": 179, "symmetry": "Ag", "kinetic_energy_and_motion": "Mn 60%, Hf 26%"}, {"frequency_cm-1": 185, "symmetry": "B3g", "kinetic_energy_and_motion": "Mn 87%"}, {"frequency_cm-1": 190, "symmetry": "B1g", "kinetic_energy_and_motion": "Mn 90%"}, {"frequency_cm-1": 201, "symmetry": "B2g", "kinetic_energy_and_motion": "Mn 87%"}, {"frequency_cm-1": 222, "symmetry": "Ag", "kinetic_energy_and_motion": "Mn 84%"}, {"frequency_cm-1": 241, "symmetry": "B2g", "kinetic_energy_and_motion": "Mn 97%"}, {"frequency_cm-1": 306, "symmetry": "B2g", "kinetic_energy_and_motion": "Si 96%; stretches Mn–Si"}, {"frequency_cm-1": 342, "symmetry": "Ag", "kinetic_energy_and_motion": "Si 80%, Mn 16%; stretches Mn–Si"}, {"frequency_cm-1": 353, "symmetry": "B2g", "kinetic_energy_and_motion": "Si 86%; stretches Mn–Si"}, {"frequency_cm-1": 365, "symmetry": "Ag", "kinetic_energy_and_motion": "Si 78%, Mn 21%; stretches Mn–Si"}, {"frequency_cm-1": 388, "symmetry": "B3g", "kinetic_energy_and_motion": "Si 87%; stretches Mn–Si"}, {"frequency_cm-1": 389, "symmetry": "B1g", "kinetic_energy_and_motion": "Si 89%; stretches Mn–Si"}], "optical_modes_by_where_symmetry_allows_them": {"Raman": "6Ag + 3B1g + 6B2g + 3B3g", "infrared": "5B1u + 2B2u + 5B3u", "neither Raman nor infrared": "3Au"}}, "structure": {"cell": {"a": 6.454, "b": 3.815, "c": 7.617}, "sites": [["Hf", "4c", 0.0244, 0.25, 0.1767], ["Mn", "4c", 0.1464, 0.25, 0.5607], ["Si", "4c", 0.2705, 0.25, 0.8728]], "relaxed_in": "r²SCAN", "starting_structure": "a calculated one from the Materials Project"}, "ground_state": {"method": "r²SCAN", "program": "dft", "energy_above_hull_meV_per_atom": 0, "magnetic_order": "antiferromagnetic"}, "notes_on_the_results": {"notes": ["In r²SCAN the crystal has no gap, so any laser would be in resonance.", "A separate calculation of its harmonic spectrum, by frozen waves, found no imaginary mode at its own wavevectors.", "The remaining notes are on the crystal's structure and ground state.", "Against the structure on which the magnetic orders were first compared, the lowest one's relaxation strains the crystal by up to 2.1% and shifts atoms by up to 0.08 Å."]}, "run_times": {"this_property": ["r²SCAN finite-difference Γ-point phonons with their ground state (12 atoms, 480 k-points, spin-polarised): 27 min on 16 vCPUs (AMD EPYC)."]}}